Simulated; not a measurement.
{"step": "Al(acac)Cl* → Al(acac)* + Cl*", "abbreviations": {"acac": "acetylacetonate, C5H7O2"}, "face": "η₂-CuAl(001)", "about": "Part of a network of reactions for the thermal atomic layer deposition of CuAl on itself. The slab was cut from the crystal at rev-vdW-DF2's lattice (a = 12.064, b = 4.085, c = 6.914 Å), and is 11.3 Å thick, with its lowest 70% of atoms held and Al and Cu outermost. That cell is monoclinic, with β = 124.9°. In rev-vdW-DF2 it had the lowest surface energy of 43 endings of 6 low-index faces that aren't polar, each in its smallest cell, at chemical potentials midway between those of the film's equilibria with its two neighbouring solids. In rev-vdW-DF2's tests of this slab with Cl, CO and an adatom, a finer k-mesh than the energies' moved an energy of adsorption by up to 0.02 eV (1.6%), a wider cell (where the site was the same) by 0.01 eV (1.1%), and more held layers by 0.05 eV (3.6%), where the percentages are of those energies' mean size. The film is taken to be this form of the crystal, though it may grow in another, or be amorphous.", "method": "Plane-wave PAW DFT in our DFT code. rev-vdW-DF2 made the structures and vibrations, from starts that learned potentials proposed, and r²SCAN+rVV10, optB88-vdW and RPBE are single points on those structures. optB88-vdW is close kin to rev-vdW-DF2, so their agreement shows little, and RPBE has no dispersion, so it binds large fragments too weakly. A star marks what is adsorbed. Each fragment is alone in its cell on a clean face, where a film that grows is crowded and rough. Energies are electronic, with no zero-point energy unless they say so. The slab is Al60Cu55, with its lowest 80 atoms held, in a cell of 1.23 nm² by 27.5 Å, with a dipole correction. Its k-mesh is 2×2 shifted for structures and 3×3 shifted for energies, which are extrapolated from a Gaussian smearing of 0.2 eV. Each energy had a search for lower electronic states. rev-vdW-DF2's also tested for a magnet, and the other methods have spin only where it found one. Wavenumbers are with the slab held still, so by the reduced mass the stretch of a bond to one of its atoms is too low, by up to about half where that atom is much the lighter. Reactants and products are each at their lowest found, and apart, from runs that aren't among those timed here. Atoms count as bonded within 1.22 times the sum of their covalent radii plus 0.1 Å, and hollows of different stacking aren't told apart.", "search": "The learned potential PET-MAD began 18 scans and 40 guesses with the bonds half made, and refined the lowest, which it also tried at 24 other places. Another learned potential climbed from 32 copies of the lowest tops. DFT tried 3 of the lowest paths, and a lower one may exist. Moves between sites and conformers are taken to be faster than the step. One calculator jumped between all these structures, which is the likely cause of any warning on its trajectory's energy.", "known_errors": ["Against 15 barriers of small molecules on Ru, Rh, Ir and NiAl, derived from measurements (three are those of functionals that match molecular beams, one of them RPBE), the mean absolute error was 0.41 eV (46% of the mean size) in rev-vdW-DF2, 0.50 (55%) in r²SCAN+rVV10, 0.35 (39%) in optB88-vdW and 0.16 (18%) in RPBE. On average rev-vdW-DF2 put the 7 from the gas 0.56 eV (77%) too low, the 5 splittings on the surface 0.29 eV (31%) too low and the 3 recombinations 0.28 eV (22%) too high. In rev-vdW-DF2, 29 differences between them of over 0.2 eV (0.87 on average) were 58% off, and 86% had the right sign. So rev-vdW-DF2 missed our pass mark (0.2 eV and 25%, with differences under 50% off and 85% right in sign). RPBE met it. Trends between faces are barely tested. No measured case had a halogen, a precursor or a large ligand, or was on Mo or a silicide.", "In all 26 whole reactions that were checked against tabulated enthalpies (of metal halides, carbonyls and RuO₄), all four methods put the way from the gaseous precursor to the film too far uphill, by a mean 1.6 to 1.9 eV a molecule (47% to 57% of the mean size). Their spread doesn't show this error, and how it's shared among the steps is unknown.", "A random 162 steps were searched again on PET-MAD alone, about three times as hard and from another seed. In rev-vdW-DF2 its top was over 0.1 eV lower (about 14% of a typical barrier) in 24, and that much higher in 11. Only 10 of the lower ones were converged saddles that lead to the products, and those were at most 0.5 eV lower.", "As a test of the program alone, VASP made r²SCAN+rVV10 single points on the same structures for 1099 steps of smaller fragments without spin. Its barriers differed from our DFT code's by a mean 0.004 eV (0.6% of their mean size), and by at most 0.03."], "outcome": "The top is a saddle that was converged on DFT's forces, with a negative curvature along its mode. DFT relaxations from its two sides gave the structures before and after it. Those could stop at 0.05 eV/Å, so either may be a shelf and no true minimum.", "top_above_the_reactants_eV": {"rev-vdW-DF2": 0.63, "r²SCAN+rVV10": 0.89, "optB88-vdW": 0.62, "RPBE": 0.86, "range": "0.27 eV, 36% of their mean size (0.27 eV without RPBE)"}, "reaction_energy_eV": {"rev-vdW-DF2": 0.55, "r²SCAN+rVV10": 0.77, "optB88-vdW": 0.53, "RPBE": 0.64, "range": "0.24 eV, 39% of their mean size (0.24 eV without RPBE)", "signs": "agree"}, "rates": {"about": "By transition-state theory, at kT/h over the highest in free energy of the top and the two sides, with no tunnelling, diffusion or count of equivalent paths. Where two fragments meet, a constant is per site, and is to be multiplied by both coverages. The adsorbate's atoms vibrate harmonically on a rigid slab, with imaginary modes and those under 50 cm⁻¹ raised to that, which understates the entropy of what is loosely bound.", "°C": [200, 300, 400], "forward": {"rev-vdW-DF2_zero_point_change_to_the_top_eV": -0.03, "rev-vdW-DF2_prefactor_over_the_top_at_300_°C_per_s": "2.0e+12", "log10_rate_constant_per_s": {"rev-vdW-DF2": [5.8, 7.0, 7.8], "r²SCAN+rVV10": [3.1, 4.8, 5.9], "optB88-vdW": [5.9, 7.1, 7.9], "RPBE": [3.4, 4.9, 6.1], "range": [2.8, 2.3, 2.0], "range_without_RPBE": [2.8, 2.3, 2.0]}}, "backward": {"rev-vdW-DF2_zero_point_change_to_the_top_eV": 0.0, "rev-vdW-DF2_prefactor_over_the_top_at_300_°C_per_s": "1.1e+12", "log10_rate_constant_per_s": {"rev-vdW-DF2": [11.1, 11.3, 11.4], "r²SCAN+rVV10": [10.8, 11.0, 11.2], "optB88-vdW": [11.1, 11.3, 11.4], "RPBE": [9.7, 10.1, 10.4], "range": [1.4, 1.2, 1.0], "range_without_RPBE": [0.3, 0.3, 0.2]}}}, "in_rev-vdW-DF2": {"apart": {"Al(acac)Cl*": "Al to 2 Al and 1 Cu; O to 1 Al (×2); C to 1 Al", "Al(acac)*": "Al to 1 Al and 1 Cu; O to 1 Al (×2); C to 1 Al", "Cl*": "Cl to 1 Al"}, "along_the_path": {"before": {"eV_against_the_top_on_the_structures_mesh": -0.51, "parting_Al1–Cl16_Å": 2.13, "bonded": "Al to 1 Al and 1 Cu; O to 1 Al (×2); C to 1 Al"}, "top": {"eV_against_the_top_on_the_structures_mesh": 0.0, "parting_Al1–Cl16_Å": 3.36, "bonded": "Al to 3 Al and 1 Cu; O to 1 Al (×2); C to 1 Al; Cl to 1 Al"}, "after": {"eV_against_the_top_on_the_structures_mesh": -0.03, "parting_Al1–Cl16_Å": 3.71, "bonded": "Al to 1 Al and 1 Cu; O to 1 Al (×2); C to 1 Al; Cl to 2 Al"}}, "at_the_top": {"bonds_to_the_slab_Å": {"Al1–Cu(s)": [2.49], "Al1–Al(s)": [2.71, 3.14, 3.16], "O7–Al(s)": [1.89], "C10–Al(s)": [2.15], "O15–Al(s)": [1.86], "Cl16–Al(s)": [2.29]}, "own_bonds_Å": {"C2–C6": 1.49, "Al1–O7": 1.89, "C6–O7": 1.42, "C6–C8": 1.35, "C8–C10": 1.48, "C10–C11": 1.52, "Al1–O15": 1.87, "C10–O15": 1.48}, "bader_charge_e": -2.0, "bader_charges_e": {"Al1": 1.39, "C2": 0.04, "C6": 0.36, "O7": -1.46, "C8": -0.04, "C10": -0.1, "C11": 0.03, "O15": -1.45, "Cl16": -0.84}, "work_function_eV": {"clean": 4.09, "with_it": 3.95}, "d_band_centre_of_the_bonded_atoms_when_clean_eV": -3.45, "largest_move_of_a_slab_atom_Å": 0.43, "wavenumbers_cm-1": "18i 81 91 99 116 145 168 183 195 229 232 239 252 277 337 351 370 405 471 505 550 565 688 760 821 844 920 990 1008 1018 1049 1136 1163 1275 1346 1363 1408 1412 1429 1436 1624 2902 2915 2961 2964 2994 3032 3064", "structure_Å": "Al1 0.00 0.00 1.88; C2 -1.99 -3.04 3.51; H3 -2.34 -2.23 4.17; H4 -1.71 -3.91 4.12; H5 -2.84 -3.32 2.86; C6 -0.83 -2.57 2.69; O7 -1.17 -1.48 1.86; C8 0.43 -3.05 2.74; H9 0.59 -3.90 3.41; C10 1.63 -2.58 2.02; C11 2.88 -2.63 2.89; H12 2.78 -2.00 3.78; H13 3.08 -3.67 3.21; H14 3.76 -2.28 2.32; O15 1.45 -1.16 1.62; Cl16 -3.17 1.10 2.08; Al(s) -2.05 1.65 0.15; Al(s) 1.78 -0.52 -0.09; Cu(s) 0.53 1.74 0.18; Al(s) -1.69 -2.01 0.12; Al(s) 1.81 -3.85 0.29"}}, "run_times": ["a search for a fragment's poses with the learned potential PET-MAD (131 atoms): 981 s on 16 vCPUs (AMD EPYC).", "a search for a step's saddles with the learned potential PET-MAD (131 atoms): 1,445 s on 16 vCPUs (Intel Xeon).", "rev-vdW-DF2 search for a saddle and its ends in our DFT code, with the learned potential PET-MAD choosing the steps, 2 runs (131 atoms): 719 to 1,215 s each on 16 vCPUs (AMD EPYC, Intel Xeon).", "rev-vdW-DF2 relaxation of a slab in our DFT code (115 atoms): 109 s on 16 vCPUs (Intel Xeon).", "rev-vdW-DF2 single point on a slab in our DFT code, with a search for lower electronic states, 3 runs (115 to 131 atoms): 61 to 1,203 s each on 16 vCPUs (Intel Xeon).", "r²SCAN+rVV10 single point on a slab in our DFT code, with a search for lower electronic states, 2 runs (115 to 131 atoms): 171 to 726 s each on 16 vCPUs (AMD EPYC, Intel Xeon).", "optB88-vdW single point on a slab in our DFT code, with a search for lower electronic states, 2 runs (115 to 131 atoms): 73 to 266 s each on 16 vCPUs (AMD EPYC, Intel Xeon).", "RPBE single point on a slab in our DFT code, with a search for lower electronic states, 2 runs (115 to 131 atoms): 43 to 82 s each on 16 vCPUs (AMD EPYC).", "searches for saddles and their ends with a learned potential, and not DFT (131 atoms): 38 s on one shared H100.", "rev-vdW-DF2 force constants of an adsorbate by finite differences in our DFT code, 3 runs (131 atoms): 832 to 1,932 s each on 16 vCPUs (AMD EPYC, Intel Xeon)."]}